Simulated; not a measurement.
{"formula": "AgBi2TeS3", "space_group": "R-3m", "property": "Bader charges", "method": {"name": "r²SCAN+rVV10, with Bader's analysis of the density", "program": "our DFT code", "known_error": "In our tests on over 100 crystals, our DFT code's and VASP's mean charges of an element differed by 0.01 e in the median, and by about 0.3 e at most, in perchlorates, where our DFT code's match a calculation with all the electrons."}, "notes": ["Sites are numbered by element in the order of the structure's list, and are given only where an element's atoms differ by 0.05 e or more.", "A Bader charge is not an oxidation state: in a salt it's usually smaller, and in an alloy it also counts how the atoms share the space.", "Our own script averages the atoms' charges, and gives any maximum of the density on a bond between two like atoms of a non-metal or metalloid to those atoms.", "Electrons between the atoms, as in an electride, count as an atom's unless the density has a maximum there.", "The values leave out spin–orbit coupling."], "values": {"mean_charges_e": {"Ag": 0.43, "Bi": 1.23, "Te": -0.33, "S": -0.86}, "charges_of_unlike_sites_e": {"Bi1": 1.4, "Bi2": 1.18}, "mean_basin_volumes_Å3": {"Ag": 21.9, "Bi": 22.5, "Te": 40.1, "S": 27.9}}, "structure": {"cell": {"a": 8.098, "c": 20.146}, "sites": [["Ag", "6c", 0, 0, 0.4105], ["Bi", "3a", 0, 0, 0], ["Bi", "9d", 0.5, 0, 0.5], ["Te", "6c", 0, 0, 0.2665], ["S", "18h", 0.1579, 0.8421, 0.0877]], "relaxed_in": "r²SCAN+rVV10", "starting_structure": "a calculated one from the Alexandria database"}, "ground_state": {"method": "r²SCAN+rVV10", "program": "our DFT code", "energy_above_hull_meV_per_atom": 110, "magnetic_order": "none"}, "run_times": {"this_property": ["Our DFT code, r²SCAN+rVV10 single point with Bader charges (14 atoms, 6×6×6 k-mesh): 18 s on 16 vCPUs (AMD EPYC)."]}}